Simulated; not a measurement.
{"formula": "Na2SrCeF8", "space_group": "I-4m2", "property": "Bader charges", "method": {"name": "r²SCAN, with Bader's analysis of the density", "program": "our DFT code", "known_error": "In our tests on over 100 crystals, our DFT code's and VASP's mean charges of an element differed by 0.01 e in the median, and by about 0.3 e at most, in perchlorates, where our DFT code's match a calculation with all the electrons."}, "notes": ["A Bader charge is not an oxidation state: in a salt it's usually smaller, and in an alloy it also counts how the atoms share the space.", "Our own script averages the atoms' charges, and gives any maximum of the density on a bond between two like atoms of a non-metal or metalloid to those atoms.", "The remaining notes are on the crystal's structure and ground state.", "The gap of a halide in r²SCAN is typically 25 to 35% too narrow, by our tests."], "structure": {"cell": {"a": 5.54, "c": 11.161}, "sites": [["Na", "2a", 0, 0, 0], ["Na", "2c", 0, 0.5, 0.25], ["Sr", "2b", 0, 0, 0.5], ["Ce", "2d", 0, 0.5, 0.75], ["F", "16j", 0.2354, 0.2615, 0.868]], "relaxed_in": "r²SCAN", "starting_structure": "a calculated one from the Alexandria database"}, "values": {"mean_charges_e": {"Na": 0.92, "Sr": 1.72, "Ce": 2.66, "F": -0.78}, "mean_basin_volumes_Å3": {"Na": 8.4, "Sr": 15.9, "Ce": 14.9, "F": 15.3}}, "ground_state": {"method": "r²SCAN", "program": "our DFT code", "energy_above_hull_meV_per_atom": 0, "magnetic_order": "none"}, "run_times": {"this_property": ["Our DFT code, r²SCAN single point with Bader charges (12 atoms, 245 k-points): 21 s on 4 vCPUs (Intel Xeon)."]}}